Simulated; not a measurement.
{"formula": "YPuO4", "space_group": "P4/mmm", "property": "refractive index and optical absorption", "method": {"name": "r²SCAN by independent particles, moved to HSE06's gap, without excitons, local fields, phonons or spin–orbit coupling", "program": "dft", "known_error": "We have no test on magnets, and in our tests on 54 other crystals with direct gaps over 1.2 eV, it missed the refractive index measured below the gap by 3% on average."}, "notes": ["Spin–orbit coupling, which is left out, splits a partly filled f shell, and may change the gap and this spectrum markedly.", "The onsets share the error of HSE06's gap. We have no test on such magnets, and in our tests on four magnetic dioxides of actinides HSE06 missed the measured gap by 0.3 eV on average.", "Coordinates of k are in the reciprocal axes of the conventional cell.", "The remaining notes are on the crystal's structure and ground state.", "A partly filled 5f shell has several states in r²SCAN, and a calculation can end in one that is up to 0.1 eV per atom above the lowest, with another gap and another ranking of the magnetic orders.", "r²SCAN puts the filled 5f levels of plutonium too high and the empty ones too low, so the real gap may be much wider than r²SCAN's, as it was by 1.5 to 2 eV in our tests of three dioxides.", "r²SCAN can choose the wrong magnetic order, or give one to a crystal that really has none."], "caution": "Some of these results are doubtful; see the notes after them.", "structure": {"cell": {"a": 3.746, "c": 5.338}, "sites": [["Y", "1a", 0, 0, 0], ["Pu", "1d", 0.5, 0.5, 0.5], ["O", "4i", 0, 0.5, 0.2621]], "relaxed_in": "r²SCAN", "starting_structure": "a calculated one, made by putting other elements into a structure from the Materials Project or the Crystallography Open Database and relaxing it with the learned potential PET-OMat"}, "values": {"refractive_index_at_long_wavelengths": 2.51, "electronic_permittivity": 6.28, "refractive_index_at_589_nm": 3.17, "refractive_index_at_589_nm_by_polarisation": {"across c": 3.4, "along c": 2.66}, "birefringence_at_long_wavelengths": 0.201, "birefringence_at_589_nm": 0.746, "abbe_number": null, "onset_of_direct_absorption_at_1_per_μm_eV": 1.93, "onset_above_band_gap_eV": 0.4, "onset_of_direct_absorption_at_10_per_μm_eV": 2.11, "direct_absorption_at_589_nm_per_μm": 9.9, "efficiency_of_an_ideal_solar_cell_0.5_μm_thick_by_direct_absorption_percent": 19.1}, "ground_state": {"method": "r²SCAN", "program": "dft", "energy_above_hull_meV_per_atom": 39, "magnetic_order": "ferromagnetic", "kind_of_order_is_decided_in_this_method": false}, "notes_on_the_results": {"notes": ["Every transition is moved up by 1.01 eV, which makes the least direct gap 1.78 eV, as in HSE06. The band gap in HSE06 is 1.53 eV, and without phonons nothing is absorbed between the two.", "The transition across r²SCAN's least direct gap, at a point near k = (0.45, 0.45, 0), is forbidden or nearly so: its Kane energy 2|p|²/m is under 0.01 eV. No transition at that point up to 3.0 eV higher has a mean Kane energy of 1 eV.", "The polarisations' onsets lie close together: their spread, from where one reaches 1 per μm to where all do, is 0.07 eV.", "Up to 9 eV, the mean ε₂, smoothed by 0.1 eV, has 5 peaks, of which the lowest in energy and the most prominent are 3.3 at 2.3 eV, 5.0 at 3.4 eV, 5.0 at 4.6 eV and 5.3 at 5.4 eV.", "Light of 589 nm lies above the direct gap, so the index there is the real part of a complex one, which we haven't tested and which can change fast with the wavelength. The mean index doesn't rise from 656 nm to 486, where it is 2.91 and 2.70, so it has no Abbe number.", "Sunlight (AM1.5G) offers 28.0 mA/cm² above the band gap of 1.53 eV, of which a film 500 nm thick on a mirror, with no reflection at its front, absorbs 17.0 by direct transitions. With only the radiative loss of a perfect absorber with that gap, a film's efficiency would be 19.1%. That is as uncertain as the absorption near the edge.", "The shift exceeds the gap that it corrects, so the strength of the absorption near the edge is uncertain. Where that absorption is strong, the index is uncertain too, even at long wavelengths. In a magnet one shift for all transitions is crude, and those within an ion's own shell, which colour many such crystals, are missing. With Pu, spin–orbit coupling could lower the edge by anything from almost nothing to about 1.2 eV, and no value from this spectrum is corrected for that. If p, d or f levels of Pu form a band edge, spin–orbit coupling mixes them, which can brighten a weak or forbidden transition, though not one that parity forbids. r²SCAN misplaces the f levels of Pu, so the transitions from or to them are unreliable.", "The remaining notes are on the crystal's structure and ground state.", "The crystal lies 39 meV per atom above another structure of this formula, one from OQMD in space group R-3m.", "The ground state's moments on plutonium are the spins alone, without the orbital moments that spin–orbit coupling brings. The real moments on plutonium, and their order, may be quite different, or they may vanish.", "The magnetic order is undecided, since the lowest states are too close to rank with confidence.", "The gap depends on the order: in r²SCAN and on the same k-points, another state, with opposed spins and no net moment, has a gap that is 0.27 eV wider."]}, "run_times": {"this_property": ["HSE06 single point with band energies, 2 runs (6 atoms, 108 k-points, bands at 5 k-points, spin-polarised): 47 to 98 s each on 16 vCPUs (Intel Xeon).", "PBEsol+U single point, 2 runs (6 atoms, 32 k-points, spin-polarised): 6 to 8 s each on 4 vCPUs (Intel Xeon).", "PBEsol+U search for the lowest filling of the orbitals (6 atoms, 32 k-points, spin-polarised, light settings): 1.9 min on 4 vCPUs (Intel Xeon).", "r²SCAN single point with independent-particle optics, 2 runs (6 atoms, 512 k-points, spin-polarised): 32 s (1 k-point for the optics, 26 empty bands) and 2.2 min (35 empty bands, k·p interpolation between the k-points) on 4 vCPUs (Intel Xeon).", "Together these used 58 vCPU-minutes."]}}